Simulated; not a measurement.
{"formula": "IrSb2", "space_group": "P2_1/c", "property": "point defect", "of": {"defect": "Sn on Sb's site", "site": ["Sb", "4e", 0.3505, 0.1338, 0.6223]}, "method": {"name": "r²SCAN supercell at one k-point, searched from several starting structures in PBEsol, corrected for its size, and set against HSE06's band edges", "program": "VASP 6.6.1, with our DFT code for the band edges and the permittivity, and pydefect 0.10.1 for the correction", "known_error": "Twenty-four acceptors' levels were 0.26 eV from measured ones on average, and mostly too deep; formation energies were 0.5 eV off for Schottky and Frenkel pairs, nearly all in halides, and a like calculation of neutral oxygen vacancies was 0.8 eV off."}, "notes": ["Charges from +1 to −1 were calculated, in a supercell of 48 atoms whose images lie 9.8 Å apart. There, at one mean-value k-point, away from Γ, VASP relaxed nine defect structures with PBEsol, and then, with r²SCAN, the best at each charge that the defect held. A relaxation stops, often at its first step in the second functional, once it is predicted to gain under 4 meV more in the first or 8 meV in the second, and that gain is counted. One that runs out of steps may have up to 50 meV left. The size correction (after Kumagai and Oba) uses a static permittivity of 29 to 31 by axis. Of two sites it is on the one that is lowest at a charge of −1, by 0.01 eV in PBEsol. Its other charges were started only there, and on another site its levels may differ.", "This method can miss carriers that trap themselves on low-spin Co in its oxides, so it may miss one on Ir here, and a shallow level may in truth be deep.", "Only the nearest neighbours are listed, so longer bonds may be left out."], "caution": "The crystal's structure or ground state is in some doubt; see the notes after the results.", "values": {"host_band_gap_eV": 0.76, "stable_charges": [0, -1], "transition_levels": [{"charges": "0/-1", "above_valence_band_eV": 0.01, "below_conduction_band_eV": 0.76, "kind": "shallow acceptor"}], "formation_energy_with_fermi_level_at_valence_band_top_eV": {"0": 0.5, "-1": 0.51}, "formation_energy_with_fermi_level_in_mid_gap_eV": 0.13, "growth_for_these_energies": {"favours_the_defect": "most", "chemical_potentials_from_elements_at_0_K_eV": {"Sn": -0.39, "Sb": -0.59}, "in_equilibrium_with": ["solid IrSn₂ from the Materials Project"]}}, "structure": {"cell": {"a": 6.647, "b": 6.594, "c": 6.746, "beta": 114.76}, "sites": [["Ir", "4e", 0.2287, 0.0007, 0.21], ["Sb", "4e", 0.1555, 0.6372, 0.3225], ["Sb", "4e", 0.3505, 0.1338, 0.6223]], "relaxed_in": "r²SCAN", "starting_structure": "a calculated one from the Materials Project"}, "ground_state": {"method": "r²SCAN", "program": "our DFT code", "energy_above_hull_meV_per_atom": 0, "magnetic_order": "none"}, "notes_on_the_results": {"notes": ["Aligned by the mean electrostatic potential, HSE06's valence-band top lies 0.16 eV below r²SCAN's, and its conduction-band bottom 0.04 eV above r²SCAN's, whose gap is 0.55 eV with the supercell's settings. These values leave out spin–orbit coupling, which widens the ground state's gap by 0.04 eV. Unless it is said below, a deep level stays put while those edges move, so its depth changes by that edge's shift.", "The level (0/−1) is shallow: no deeper state of its hole was found by a search that began in PBEsol, and a hydrogen-like model with a calculated band mass of 0.29 free-electron masses binds it by under 0.01 eV.", "At a charge of −1, it has 3 Ir at 2.68 to 2.74 Å and 1 Sb at 2.86 Å, where Sb had 3 Ir at 2.69 Å and 1 Sb at 2.86 Å.", "With the Fermi level less than 0.25 eV below the conduction-band bottom its energy is below zero, so it would form until it had pushed the Fermi level back.", "The remaining notes are on the crystal's structure and ground state.", "An estimate puts this formula's other structure higher. It rests on a stored DFT result in ABINIT's r²SCAN, shifted by a fit to the scale of our DFT code's r²SCAN. Only the shift depends on a structure that a learned potential relaxed.", "Without spin–orbit coupling, a narrow gap in r²SCAN of a compound of Sb, Te, Hg or Tl can be too wide as well as too narrow."]}, "run_times": {"this_property": ["Our DFT code, r²SCAN single point (12 atoms, 32 k-points): 9 s on 4 vCPUs (AMD EPYC).", "Our DFT code, HSE06 single point with band energies (12 atoms, 64 k-points, bands at 8 k-points): 5.0 min on 16 vCPUs (AMD EPYC).", "Our DFT code, r²SCAN single point with band energies (12 atoms, 72 k-points, bands at 4 k-points): 14 s on 4 vCPUs (AMD EPYC).", "Our DFT code, r²SCAN DFPT Γ-point phonons, permittivity and Born charges with their ground state (12 atoms, 96 k-points, 288-point k-mesh for the density and further k-points of its own for the field's response): 4.4 min on 16 vCPUs (AMD EPYC).", "pydefect, finite-size charge corrections, 8 runs: 2 to 3 s each on 4 vCPUs, summing to 20 s.", "Its runs, timed or not, include those on the perfect crystal, and any on an element, but not those behind its hull of competing phases."]}}